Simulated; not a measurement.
{"material": "amorphous In₇₄Si₂₀Ga₆ oxide", "family": "amorphous oxide semiconductors", "design": {"base": "In", "second": "Si", "second_percent": 20, "third": "Ga", "third_percent": 6, "fourth": null, "fourth_percent": 0}, "nominal_atomic_percent": {"Ga": 2.31, "In": 28.46, "O": 61.54, "Si": 7.69}, "method": "The learned potential PET-MAD-S 1.6 cooled 6 melts of about 100 atoms (starting temperature 3200 to 4100 K) at 70 to 90 K/ps, with its pressure corrected to DFT's, to 45% of their starting temperature, and then to 300 K in a few ps. r²SCAN+rVV10 then relaxed each glass's atoms and volume at 0 K. Springs kept the hot anions from pairing. So fast a quench leaves more disorder than a real glass has, and the composition may really crystallise or unmix. VASP then calculated the cells in r²SCAN+rVV10 at one k-point, without spin. A cell counts as relaxed if no force is over 0.15 eV/Å. A learned potential proposes how the ions follow a strain or a field, and directions in which it slides are pinned. That can leave one cell's modulus a fifth too high. The moduli are Voigt's averages, an upper bound. Neighbours are counted within 1.32 times the cation's usual distance to its three nearest anions, and their means are over the cations. The mean bond length averages each kind of bond's median. The formation energy is from the elements' crystals and molecules, whose runs had their own cutoff and k-meshes, with no correction. The electrons' responses are plain r²SCAN's. ε∞ is from our DFT code, by perturbation theory on a 3×3×3 mesh, with the cells as VASP had relaxed them. The ions' part of κ is VASP's, with Born charges from a finite field at one k-point. The spectrum is VASP's, of independent electrons on a 3×3×3 mesh, with the empty bands raised by HSE06's shift. Tauc's line is fitted where α is 30,000 to 200,000 per cm, and no gap is given where it ends well below the cells' lowest transitions. The index is at 633 nm, from our DFT code's ε∞, with that spectrum's dispersion.", "check_against_measurements": {"summary": "Against measurements on dense films and bulk glasses of oxides and oxynitrides, this method's mean error, and its root-mean-square error in a change, were: density 1% low and 5% (45 cases); Young's modulus 18% low and 21% (29 cases); index 1% high and 3% (34 cases); dielectric constant κ 3% low and 37% (76 cases); Tauc gap 13% low and 23% (31 cases, and 1 with no value). Over amorphous materials of all sorts, they were 1% high and 2% for 50 bond lengths, and 1% high and 13% for 53 coordination numbers. No formation energy or thermal conductivity was compared. Those cases had ε∞ from VASP's finite field at one k-point, so the index and κ with our DFT code's ε∞ haven't been compared with measurements.", "properties": {"density": {"bar": "met", "least_change_taken_as_resolved": "12%"}, "Young's modulus": {"bar": "missed, with an error in a change of 21% (23% among films), against a bar of 11% and 64% for predicting no change", "least_change_taken_as_resolved": "26%"}, "refractive index": {"bar": "missed, with an error in a change of 4.1% among films, against a bar of 3.5% and 19% for predicting no change", "least_change_taken_as_resolved": "7%"}, "dielectric constant κ": {"bar": "missed, with an error in a change of 37% (45% among films), against a bar of 15% and 90% for predicting no change", "least_change_taken_as_resolved": "57%"}, "mean bond length": {"bar": "missed, with an error in a change of 2.7% among films, against a bar of 2% and 22% for predicting no change", "least_change_taken_as_resolved": "4%"}, "mean coordination number": {"bar": "missed, with an error in a change of 13% (15% among films), against a bar of 10% and 69% for predicting no change", "least_change_taken_as_resolved": "17%"}}}, "density_g_per_cm3": {"mean": 5.909, "standard_error": 0.044, "cells": 6}, "youngs_modulus_gpa": {"mean": 94.523, "standard_error": 4.757, "cells": 5}, "refractive_index": {"mean": 2.0, "standard_error": 0.008, "cells": 4}, "static_dielectric_constant": {"mean": 14.268, "standard_error": 0.702, "cells": 4}, "mean_coordination": {"mean": 5.152, "standard_error": 0.039, "cells": 6}, "mean_bond_length_angstrom": {"mean": 2.056, "standard_error": 0.003, "cells": 6}, "formation_energy_ev_per_atom": {"mean": -2.063, "standard_error": 0.007, "cells": 6}, "reuss_lower_bound_on_youngs_modulus_gpa": 85.978, "neighbours": {"Ga": {"O": {"number": 4.286, "median_distance_angstrom": 1.87}}, "In": {"O": {"number": 5.529, "median_distance_angstrom": 2.149}}, "O": {"Ga": {"number": 0.163, "median_distance_angstrom": 1.87}, "In": {"number": 2.554, "median_distance_angstrom": 2.149}, "Si": {"number": 0.503, "median_distance_angstrom": 1.641}}, "Si": {"O": {"number": 4.022, "median_distance_angstrom": 1.641}}}, "notes_on_the_results": {"remarks": ["Cell 5 gave no elastic constants. They came out unstable, which this method's noise can cause.", "HSE06's highest filled and lowest empty levels at Γ, which may be a defect's, lie 2.80, 2.69, 2.77, 2.54 eV apart in the cells. It puts the six levels on each side of the gap 1.13 eV further apart, on average, than r²SCAN does.", "No Tauc gap is given, since the fitted line ends below the cells' lowest transitions.", "The cells' own indices are 1.983, 2.013, 2.014, 1.990, and those cells' mean density is 5.872 g/cm³."]}, "run_times": ["r²SCAN response to a field in our DFT code, 4 runs (99 to 101 atoms): 26 to 29 s each on one H100."]}